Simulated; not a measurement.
{"formula": "GaTaO4", "space_group": "P2/c", "property": "point defect", "of": {"defect": "Ga on Ta's site"}, "method": {"name": "HSE06 supercell at one k-point, with the atoms relaxed from where r²SCAN left them after a search in PBEsol, and corrected for its size, with r²SCAN's changes of energy in a larger supercell of 192 atoms", "program": "VASP 6.6.1, with our DFT code for the band gap and the permittivities, and pydefect 0.10.1 for the correction", "known_error": "This sort of defect wasn't checked systematically, but donors' levels deeper than 0.1 eV were 0.3 eV from measured ones on average, and anion vacancies' 0.5 eV; it binds localised holes less deeply than our study in r²SCAN, by up to 2 eV in the widest gaps; those tests had no larger supercell and no relaxation in the hybrid."}, "notes": ["Charges from +4 to −2 were calculated, in a supercell of 96 atoms whose images lie 10.7 Å apart. There, at one mean-value k-point, away from Γ, VASP relaxed 62 defect structures with PBEsol, and then, with r²SCAN, the best at each charge that the defect held. A relaxation stops, often at its first step in the second functional, once it is predicted to gain under 4 meV more in the first or 8 meV in the second, and that gain is counted. One that runs out of steps may have up to 50 meV left. The size correction (after Kumagai and Oba) uses a static permittivity of 19 to 26 by axis.", "In such a compound of Ta, HSE06's gap may be too wide as well as too narrow, and the levels' depths err with it.", "The remaining notes are on the crystal's structure and ground state.", "In a wide-gap oxide of Ti, V, Nb, Ta, Mo or W, the gap in r²SCAN is typically 0 to 15% below the measured edge of absorption, by our tests."], "values": {"host_band_gap_eV": 5.18, "stable_charges": [3, 2, 1, -1, -2], "further_charges_may_be_stable": true, "transition_levels": [{"charges": "+3/+2", "above_valence_band_eV": 1.06, "below_conduction_band_eV": 4.13}, {"charges": "+2/+1", "above_valence_band_eV": 1.35, "below_conduction_band_eV": 3.83}, {"charges": "+1/-1", "above_valence_band_eV": 1.46, "below_conduction_band_eV": 3.73}, {"charges": "-1/-2", "above_valence_band_eV": 1.48, "below_conduction_band_eV": 3.7}]}, "structure": {"cell": {"a": 4.595, "b": 5.574, "c": 4.966, "beta": 90.53}, "sites": [["Ga", "2e", 0, 0.1617, 0.25], ["Ta", "2f", 0.5, 0.6797, 0.25], ["O", "4g", 0.229, 0.1139, 0.9206], ["O", "4g", 0.2718, 0.386, 0.4194]], "relaxed_in": "r²SCAN", "starting_structure": "a calculated one from the Materials Cloud three-dimensional crystals database, as copied in the data set Massive Atomic Diversity"}, "ground_state": {"method": "r²SCAN", "program": "our DFT code", "energy_above_hull_meV_per_atom": 0, "magnetic_order": "none"}, "notes_on_the_results": {"notes": ["VASP then relaxed the perfect cell and eight of the defect's structures in HSE06, on the same lattice. The perfect cell's atoms moved by up to 0.01 Å, which gained 0.06 eV, and the defect's structures were given the same moves beforehand. The valence-band top is the perfect cell's highest level, moved by r²SCAN's step from its k-point to the true top. The gap of 5.18 eV is HSE06's by our DFT code on r²SCAN's structure, plus the 0.04 eV by which relaxing widened it at the cell's k-point. These values leave out spin–orbit coupling, which hardly changes the ground state's gap.", "With r²SCAN, VASP also relaxed the states that are stable or nearly so in a larger supercell, of 192 atoms whose images lie 13.5 Å apart, and corrected them likewise. That changed their energies by −0.05 eV at +3, −0.01 eV at +2, +0.01 eV at +1, 0.00 eV at 0, 0.00 eV at −1 and +0.02 eV at −2. HSE06 wasn't run in that cell, and its energies at those charges are given the same changes.", "As the Fermi level rises through the gap, the defect's charge goes from +3 to +2, then +1, then −1, then −2. (+3/+2) lies 1.06 eV above the valence-band top and 4.13 eV below the conduction-band bottom. (+2/+1) lies 1.35 eV above the valence-band top and 3.83 eV below the conduction-band bottom. (+1/−1) lies 1.46 eV above the valence-band top and 3.73 eV below the conduction-band bottom. It takes more than one electron at once (negative U), and there the charge 0 lies 0.23 eV higher. (−1/−2) lies 1.48 eV above the valence-band top and 3.70 eV below the conduction-band bottom.", "Counting from the valence-band top, the study from r²SCAN's energies, in HSE06's gap of 5.14 eV on r²SCAN's structure, has (+3/+2) at 1.09 eV; (+2/−1) unsettled at 1.14 eV; (−1/−2) at 1.79 eV. That study's energy at a charge of −1 isn't plain r²SCAN's, whose self-interaction tends to spread a carrier. The trapped hole's energy is taken from its orbital, as calculated in the same structure without that carrier.", "At a charge of −2, it has 6 O at 1.91 to 2.18 Å, where Ta had 6 O at 1.90 to 2.12 Å. At a charge of −1, with one unpaired electron and 81% of the atoms' spin on one O, it has 6 O at 1.88 to 2.18 Å, where Ta had 6 O at 1.90 to 2.12 Å. At a charge of +1, with one unpaired electron and 90% of the atoms' spin on two O, it has 4 O at 1.78 to 1.96 Å, where Ta had 6 O at 1.90 to 2.12 Å (of which 2 O are now 2.66 to 2.78 Å away), and lies 0.9 Å off the site, and one O atom has moved 1.6 Å off its site, and two O have formed a bond of 1.31 Å. At a charge of +2, it has 3 O at 1.76 to 1.82 Å, where Ta had 6 O at 1.90 to 2.12 Å (of which 3 O are now 2.18 to 2.82 Å away), and lies 1.2 Å off the site, and one O atom has moved 1.8 Å off its site, and two O have formed a bond of 1.41 Å. At a charge of +3, with one unpaired electron and 80% of the atoms' spin on two O, it has 4 O at 1.81 to 2.08 Å, where Ta had 6 O at 1.90 to 2.12 Å (of which 3 O are now 2.89 to 3.24 Å away), and lies 1.8 Å off the site, and one O atom has moved 1.7 Å off its site, and two O have formed a bond of 1.30 Å.", "The defect's own relaxation in HSE06 gained 0.26 eV at +4, 0.06 eV at +3, 0.09 eV at +2, 0.05 eV at +1, 0.05 eV at 0, 0.47 eV at −1 and 0.02 eV at −2. With self-interaction taken out, the study in r²SCAN traps a hole 1.79 eV from the valence-band top, at a charge of −1. Methods can differ by half an eV or more on such a carrier, even on one structure.", "The following capture's numbers are only for information, and aren't settled, since one of its two states isn't counted as stable. At a charge of +1 the defect can capture an electron from the conduction-band bottom, which frees 3.50 eV. Its luminescence isn't settled, since with the atoms held the charge of 0 didn't stay on the defect, so these numbers are only for information. The atoms then rearrange, by 11.2 amu^½ Å in mass-weighted distance, and give 3.62 eV to phonons, which is more than that, so it gives off no light. Of that relaxation, 0.23 eV is the correction for the cell's size, mostly for the ions' polarisation beyond it. The motion and its forces are only those within the cell. An atom moves by 1.5 Å or more, so that distance is too long if a like site lies nearer. By the forces that set off that motion, the phonons' mean energy is 13 meV, and so the Huang–Rhys factor is 280. The two states' parabolas cross 0.00 eV up, which is the classical barrier to capture without light. Any error in HSE06's gap passes into these energies. This capture is at the level (+1/0), 1.69 eV above the valence-band top and 3.50 eV below the conduction-band bottom. That isn't among the levels above, since the state at a charge of 0 misses being stable by 0.23 eV where it comes nearest. In that state, with two unpaired electrons and 81% of the atoms' spin on two O, it has 6 O at 1.93 to 2.03 Å, where Ta had 6 O at 1.90 to 2.12 Å, and lies 0.3 Å off the site.", "No charge more negative than −2 was calculated, so any level at which this Ga takes electrons into its own s shell is missing. Each charge's spin was chosen at a k-point that splits degenerate levels, and in PBEsol unless another came close there, so a higher one may be the true one. This Ga has no valence electron left to give once the defect's charge is −2, so at +2 the further holes are on the host's atoms. Only the nearest neighbours are listed, so longer bonds may be left out."]}, "run_times": {"this_property": ["Our DFT code, r²SCAN single point (12 atoms, 72 k-points): 7 s on 4 vCPUs (Intel Xeon 6975P-C).", "Our DFT code, HSE06 single point with band energies (12 atoms, 48 k-points, bands at 11 k-points): 92 s on 16 vCPUs (AMD EPYC).", "Our DFT code, r²SCAN single point with band energies (12 atoms, 160 k-points, bands at 4 k-points): 10 s on 4 vCPUs (AMD EPYC).", "Our DFT code, r²SCAN DFPT Γ-point phonons, permittivity and Born charges with their ground state (12 atoms, 72 k-points, further k-points of its own for the field's response): 22 s on 16 vCPUs (AMD EPYC).", "pydefect, finite-size charge corrections, 77 runs: 2 to 4 s each on 4 vCPUs, summing to 3.0 min.", "Its runs, timed or not, include those on the perfect crystal, and the semilocal search for the defect's structures."]}}